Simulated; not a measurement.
{"formula": "Ti8N5", "space_group": "P-4m2", "property": "Bader charges", "method": {"name": "r²SCAN, with Bader's analysis of the density", "program": "our DFT code", "known_error": "In our tests on over 100 crystals, our DFT code's and VASP's mean charges of an element differed by 0.01 e in the median, and by about 0.3 e at most, in perchlorates, where our DFT code's match a calculation with all the electrons."}, "notes": ["Sites are numbered by element in the order of the structure's list, and are given only where an element's atoms differ by 0.05 e or more.", "A Bader charge is not an oxidation state: in a salt it's usually smaller, and in an alloy it also counts how the atoms share the space.", "Our own script averages the atoms' charges, and gives any maximum of the density on a bond between two like atoms of a non-metal or metalloid to those atoms.", "Electrons between the atoms, as in an electride, count as an atom's unless the density has a maximum there."], "values": {"mean_charges_e": {"Ti": 1.22, "N": -1.95}, "charges_of_unlike_sites_e": {"Ti1": 0.98, "Ti2": 1.25, "Ti3": 1.59, "Ti4": 1.06, "N1": -1.9, "N2": -1.89, "N3": -2.01, "N4": -1.98}, "mean_basin_volumes_Å3": {"Ti": 11.5, "N": 11.6}}, "structure": {"cell": {"a": 4.181, "c": 8.579}, "sites": [["Ti", "2e", 0, 0, 0.2409], ["Ti", "2f", 0.5, 0.5, 0.256], ["Ti", "2g", 0, 0.5, 0.0156], ["Ti", "2g", 0, 0.5, 0.4854], ["N", "1a", 0, 0, 0], ["N", "1b", 0.5, 0.5, 0], ["N", "1c", 0.5, 0.5, 0.5], ["N", "2g", 0, 0.5, 0.2488]], "relaxed_in": "r²SCAN", "starting_structure": "a calculated one from the Materials Project"}, "ground_state": {"method": "r²SCAN", "program": "our DFT code", "energy_above_hull_meV_per_atom": 44, "magnetic_order": "none"}, "run_times": {"this_property": ["Our DFT code, r²SCAN single point with Bader charges (13 atoms, 576 k-points): 18 s on 4 vCPUs (AMD EPYC)."]}}